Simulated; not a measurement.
{"formula": "IrGa5", "space_group": "I4/mcm", "property": "plasma frequency and Fermi velocity", "method": {"name": "r²SCAN", "program": "The DFT code and BoltzTraP2 26.3.1", "known_error": "In our tests on 28 metals, its plasma frequencies missed the measured ones by 13% in the median and were mostly too high, most of all in the magnets Fe and FeSn, at 1.7 and 2.6 times the measured."}, "notes": ["BoltzTraP2 interpolated the bands from 1639 irreducible k-points. The sums over the Fermi surface are at 300 K, without spin–orbit coupling. The plasma frequency is Drude's, unscreened. All electrons are taken to have one mean free path λ, which isn't calculated. Correlations that make electrons heavier are left out."], "values": {"plasma_frequency_eV": 3.41, "rms_fermi_velocity_1e5_m_per_s": 4.67, "resistivity_times_mean_free_path_1e-16_ohm_m2": 21.7, "lowest_plasma_frequency_eV": 3.3, "highest_plasma_frequency_eV": 3.62, "resistivity_times_mean_free_path_along_best_axis_1e-16_ohm_m2": 19.5, "resistivity_times_mean_free_path_along_worst_axis_1e-16_ohm_m2": 22.9}, "structure": {"cell": {"a": 6.509, "c": 9.559}, "sites": [["Ir", "4a", 0, 0, 0.25], ["Ga", "4c", 0, 0, 0], ["Ga", "16l", 0.1494, 0.6494, 0.1429]], "relaxed_in": "r²SCAN", "starting_structure": "a calculated one, made by putting other elements into a structure from the Materials Project or the Crystallography Open Database and relaxing it with the learned potential PET-OMat"}, "ground_state": {"method": "r²SCAN", "program": "dft", "energy_above_hull_meV_per_atom": 2, "magnetic_order": "none"}, "notes_on_the_results": {"notes": ["The plasma frequency is 3.30 eV in the ab plane and 3.62 along c, with a root mean square of 3.41. On their own k-mesh, these sums have 0.34 states per eV and atom at the Fermi level.", "The resistivity times λ is 22.9 × 10⁻¹⁶ Ω m² in the ab plane and 19.5 along c, with a harmonic mean of 21.7."]}, "run_times": {"this_property": ["r²SCAN single point with band energies (12 atoms, 6×6×6 k-mesh, bands at 40 k-points): 16 s on 4 vCPUs (AMD EPYC).", "r²SCAN single point with band energies, 8 runs (12 atoms, 6×6×6 k-mesh): from 10 s (bands at 102 k-points) to 41 s (bands at 1,639 k-points) on 16 vCPUs (AMD EPYC), summing to 2.9 min.", "BoltzTraP2, band interpolation and Boltzmann transport, 5 runs (12 atoms, 3 bands): from 4 s (40 irreducible k-points) to 17 s (1,639 irreducible k-points) on 4 vCPUs (Intel Xeon), summing to 40 s.", "Together these used 50 vCPU-minutes."]}}